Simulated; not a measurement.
{"formula": "InAlS3", "space_group": "P6_1", "property": "effective masses", "method": {"name": "r²SCAN without spin–orbit coupling or phonons, as the bare bands' conductivity masses, averaged over each edge's carriers at 300 K", "program": "The DFT code and BoltzTraP2 26.3.1", "known_error": "We have no test on bands as narrow as its holes', whose masses depend strongly on the functional, and whose real carriers often hop as small polarons, while in our tests the electrons' masses of 12 semiconductors were 8% off HSE06's."}, "notes": ["A carrier's mass is the harmonic mean over directions.", "The distance to the next band is the least at one k-point, among the states within 0.1 eV of the edge.", "Coordinates of k are in the reciprocal axes of the conventional cell.", "The remaining notes are on the crystal's structure and ground state.", "The gap in r²SCAN is typically 20 to 30% too narrow, by our tests."], "caution": "Some of these results are doubtful; see the notes after them.", "structure": {"cell": {"a": 6.777, "c": 17.971}, "sites": [["In", "6a", 0.0001, 0.3331, 0], ["Al", "6a", 0.018, 0.3337, 0.6381], ["S", "6a", 0.0053, 0.2942, 0.5115], ["S", "6a", 0.0306, 0.66, 0.3519], ["S", "6a", 0.0334, 0.3654, 0.1495]], "relaxed_in": "r²SCAN", "starting_structure": "a calculated one from the Materials Project"}, "values": {"electron_mass_mₑ": 0.77, "electron_masses_by_direction_mₑ": {"in the ab plane": 0.76, "along c": 0.77}, "electron_density_of_states_mass_mₑ": 1.2, "effective_density_of_conduction_states_at_300_K_per_cm3": 3.4e+19, "conduction_bottom_at": "K", "distance_to_the_next_conduction_band_eV": 0.14, "hole_mass_mₑ": 3.7, "hole_masses_by_direction_mₑ": {"in the ab plane": 7.9, "along c": 1.8}, "hole_density_of_states_mass_mₑ": 9.9, "effective_density_of_valence_states_at_300_K_per_cm3": 7.9e+20, "valence_top_at": "near k = (0.17, 0, 0.33)", "distance_to_the_next_valence_band_eV": 0.0}, "ground_state": {"method": "r²SCAN", "program": "dft", "energy_above_hull_meV_per_atom": 0, "magnetic_order": "none"}, "notes_on_the_results": {"notes": ["HSE06 puts the conduction bottom at Γ, so the electrons' masses may differ from these."]}, "run_times": {"this_property": ["r²SCAN single point with band energies, 6 runs (30 atoms, 32 k-points): from 18 s (bands at 16 k-points) to 2.1 min (bands at 320 k-points) on 16 vCPUs (AMD EPYC), summing to 7.2 min.", "r²SCAN single point with band energies (30 atoms, 32 k-points, bands at 1 k-point): 23 s on 4 vCPUs (AMD EPYC).", "BoltzTraP2, band interpolation and Boltzmann transport (30 atoms, 16 bands, 422 irreducible k-points): 34 s on 4 vCPUs (AMD EPYC).", "Together these used 2.0 vCPU-hours."]}}